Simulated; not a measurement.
{"formula": "Ba6PdSe5", "space_group": "C2/m", "property": "effective masses", "method": {"name": "r²SCAN+rVV10 without spin–orbit coupling or phonons, as the bare bands' conductivity masses, averaged over each edge's carriers at 300 K", "program": "The DFT code and BoltzTraP2 26.3.1", "known_error": "In our tests against HSE06 with spin–orbit coupling, r²SCAN's mean masses were 8% off for the electrons of 12 semiconductors and 13% off for the holes of nine, which were mostly too light."}, "notes": ["A carrier's mass is the harmonic mean over directions.", "The distance to the next band is the least at one k-point, among the states within 0.1 eV of the edge.", "Coordinates of k are in the reciprocal axes of the conventional cell.", "The remaining notes are on the crystal's structure and ground state.", "The gap in r²SCAN+rVV10 is typically 20 to 30% too narrow, by our tests."], "values": {"electron_mass_mₑ": 1.6, "electron_masses_by_direction_mₑ": {"at 4° from [10−1]": 1.2, "at 4° from [101]": 1.4, "along b": 3.2}, "electron_density_of_states_mass_mₑ": 3.5, "effective_density_of_conduction_states_at_300_K_per_cm3": 1.6e+20, "conduction_bottom_at": "zone-boundary point k = (0, 1, 0)", "distance_to_the_next_conduction_band_eV": 0.18, "hole_mass_mₑ": 2.4, "hole_masses_by_direction_mₑ": {"at 8° from [10−1]": 1.1, "along b": 5.3, "at 8° from [101]": 6.0}, "hole_density_of_states_mass_mₑ": 5.1, "effective_density_of_valence_states_at_300_K_per_cm3": 2.9e+20, "valence_top_at": "zone-boundary point k = (0, 0, 0.5)", "distance_to_the_next_valence_band_eV": 0.73}, "structure": {"cell": {"a": 8.066, "b": 13.97, "c": 8.066, "beta": 109.47}, "sites": [["Ba", "4i", 0.2478, 0, 0.7514], ["Ba", "8j", 0.2482, 0.1654, 0.2485], ["Pd", "2a", 0, 0, 0], ["Se", "2d", 0, 0.5, 0.5], ["Se", "4g", 0, 0.3335, 0], ["Se", "4h", 0, 0.1678, 0.5]], "relaxed_in": "r²SCAN+rVV10", "starting_structure": "a calculated one from the Alexandria database"}, "ground_state": {"method": "r²SCAN+rVV10", "program": "dft", "energy_above_hull_meV_per_atom": 41, "magnetic_order": "none"}, "run_times": {"this_property": ["r²SCAN+rVV10 single point with band energies, 5 runs (12 atoms, 3×3×3 k-mesh): from 9 s (bands at 39 k-points) to 29 s (bands at 320 k-points) on 16 vCPUs (AMD EPYC), summing to 1.9 min.", "r²SCAN+rVV10 single point with band energies (12 atoms, 3×3×3 k-mesh, bands at 9 k-points): 15 s on 4 vCPUs (AMD EPYC).", "BoltzTraP2, band interpolation and Boltzmann transport (12 atoms, 4 bands, 551 irreducible k-points): 20 s on 4 vCPUs (AMD EPYC).", "Together these used 33 vCPU-minutes."]}}